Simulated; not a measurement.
{"formula": "Cs2SiSe3", "space_group": "C2/m", "property": "band gap", "method": {"name": "HSE06, without phonons or spin–orbit coupling, but for the values that name the coupling", "program": "dft", "known_error": "In our tests on 150 semiconductors to which it gave 1 to 4 eV, HSE06 missed the measured gap by 0.3 eV on average, and was up to about 1 eV too narrow in ionic ones."}, "notes": ["Coordinates of k are in the reciprocal axes of the conventional cell."], "structure": {"cell": {"a": 13.979, "b": 7.361, "c": 10.169, "beta": 123.95}, "sites": [["Cs", "4i", 0.0825, 0, 0.36], ["Cs", "4i", 0.2978, 0, 0.1821], ["Si", "4i", 0.387, 0, 0.822], ["Se", "4g", 0, 0.2654, 0], ["Se", "4i", 0.2118, 0, 0.776], ["Se", "4i", 0.3937, 0, 0.6092]], "relaxed_in": "r²SCAN+rVV10", "starting_structure": "a calculated one, made by putting other elements into a structure from the Materials Project or the Crystallography Open Database and relaxing it with the learned potential PET-OMat"}, "values": {"band_gap_eV": 3.16, "gap_type": "indirect", "valence_top_at": "Γ", "conduction_bottom_at": "zone-boundary point k = (1, 0, −0.5)", "least_direct_gap_eV": 3.26, "least_direct_gap_at": "zone-boundary point k = (1, 0, −0.5)", "band_gap_with_spin_orbit_eV": 3.16}, "ground_state": {"method": "r²SCAN+rVV10", "program": "dft", "energy_above_hull_meV_per_atom": 0, "band_gap_eV": 2.59, "magnetic_order": "none"}, "notes_on_the_results": {"notes": ["Spin–orbit coupling doesn't change the gap in r²SCAN on this structure, and so is taken not to change HSE06's."]}, "run_times": {"this_property": ["HSE06 single point with band energies (12 atoms, 3×3×3 k-mesh, bands at 6 k-points): 18 s on 16 vCPUs (AMD EPYC).", "r²SCAN single point, 2 runs (12 atoms): 16 s (3×3×3 k-mesh) and 37 s (100 k-points) on 4 vCPUs (Intel Xeon).", "r²SCAN single point with band energies (12 atoms, 3×3×3 k-mesh, bands at 66 k-points): 11 s on 16 vCPUs (AMD EPYC).", "r²SCAN single point with band energies (12 atoms, 3×3×3 k-mesh, bands at 22 k-points): 25 s on 4 vCPUs (Intel Xeon).", "r²SCAN+SOC single point with band energies (12 atoms, 3×3×3 k-mesh, with a search for the band edges over many further k-points): 16 s on 16 vCPUs (AMD EPYC).", "Together these used 17 vCPU-minutes.", "Of these, the runs added for a study of the band edges with spin–orbit coupling (methods run: r²SCAN, r²SCAN+SOC) used 12 vCPU-minutes.", "A calculation may also rest on runs that weren't added for it."]}}